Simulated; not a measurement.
{"formula": "HfZr4Fe5", "space_group": "P4/mmm", "property": "magnetic moments under pressure", "method": {"name": "r²SCAN, from cells of slightly less and more volume with the shape and atoms relaxed, at 0 K", "program": "dft", "known_error": "In our tests of r²SCAN on three strongly magnetic metals, the net moment's fall with pressure was within 12% of the measured one in two of them, but three times too small in YFe₂, and in 29 crystals whose d ln m/d ln V was 1 or more, another meta-GGA found no magnetic order in half, and typically differed by a factor of two in the rest."}, "notes": ["The values leave out spin–orbit coupling.", "The remaining notes are on the crystal's structure and ground state.", "r²SCAN puts the magnetic metals Cr, Fe and Co too low in energy beside many of their compounds, so one that has been made can seem unstable, most of all where that element is among its competing phases.", "r²SCAN can give a metal moments that are too large, or that the real one lacks, and can choose the wrong order."], "values": {"log_moment_slope_with_log_volume": 3.51, "hydrostatic_bulk_modulus_GPa": 129}, "structure": {"cell": {"a": 3.19, "c": 15.711}, "sites": [["Hf", "1a", 0, 0, 0], ["Zr", "2g", 0, 0, 0.1987], ["Zr", "2g", 0, 0, 0.3996], ["Fe", "1d", 0.5, 0.5, 0.5], ["Fe", "2h", 0.5, 0.5, 0.0984], ["Fe", "2h", 0.5, 0.5, 0.2992]], "relaxed_in": "r²SCAN", "starting_structure": "a calculated one from the Alexandria database"}, "ground_state": {"method": "r²SCAN", "program": "dft", "energy_above_hull_meV_per_atom": 118, "magnetic_order": "antiferromagnetic"}, "notes_on_the_results": {"notes": ["With 2% less and more volume (steps of 0.02 in ln V), and the shape and atoms relaxed, in the same magnetic order, the pressure changes by +2.77 and −2.41 GPa, which is a bulk modulus of 129 GPa. Each 1% of volume changes a by 0.33% and c by 0.35%.", "The integral of the spin density's size, which is 0.87 μB per atom, changes by −6.50% when squeezed and by +7.55% when stretched, so d ln m/d ln V is 3.51."]}, "run_times": {"this_property": ["r²SCAN relaxation in a fixed cell, 7 runs (20 atoms, 288 k-points, spin-polarised): from 64 s (1 step) to 2.1 min (3 steps) on 16 vCPUs (AMD EPYC), summing to 9.8 min."]}}